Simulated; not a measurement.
{"formula": "Rb2USi3O9", "space_group": "P6_3/m", "property": "magnetic ground state among collinear orders", "method": {"name": "r²SCAN+U (U = 1 eV on uranium)", "program": "dft", "known_error": "On oxides and halides of Ce and uranium we have tested it on only two measured magnets, which are too few to give its error."}, "notes": ["The moments are spins alone, and a site's is that within a sphere whose radius is about 0.4 of its atom's shortest bond.", "The values with spin–orbit coupling rest on a further run, with no atom moved and the spins started along c. All the others leave it out. A small change in an actinide's spin doesn't show that the coupling matters little.", "The moments on uranium are the spins alone, without the orbital moment, which opposes the spin and is usually as large or larger. The real moments on uranium, and their order, may be quite different, or they may vanish.", "In our tests on UO₂, CeO₂ and CeF₃, the gap in r²SCAN+U was about 1 to 3 eV too narrow (against the measured gaps in Chen and Kaltsoyannis, J. Phys. Chem. C 126, 11426, 2022; Lukens et al., Chemical Science, 2023; and Itoh et al., Journal of Luminescence, 2009).", "With spin–orbit coupling a gap in r²SCAN+U is usually too narrow, so it needn't be nearer the real one than the gap without."], "caution": "Some of these results are doubtful; see the notes after them.", "structure": {"cell": {"a": 7.224, "c": 10.643}, "sites": [["Rb", "4f", "1/3", "2/3", 0.0573], ["U", "2b", 0, 0, 0], ["Si", "6h", 0.3968, 0.1324, 0.25], ["O", "6h", 0.4917, 0.3926, 0.25], ["O", "12i", 0.0287, 0.7603, 0.6222]], "relaxed_in": "r²SCAN+U (U = 1 eV on uranium)", "starting_structure": "a guess, made by putting other elements into another crystal's structure, and relaxing or resizing it with learned potentials"}, "values": {"magnetic_order": "antiferromagnetic", "kind_of_order_is_decided_in_this_method": false, "net_moment_μB_per_formula_unit": 0.0, "site_moments_μB": {"U": [1.69, -1.69]}, "with_spin_orbit": {"sizes_of_spin_moments_μB": {"U": 1.6}}, "without_it_on_the_same_k_points": {"sizes_of_spin_moments_μB": {"U": 1.69}}, "list_of_orders": [{"order": "spins opposed in all of the U–U pairs at 5.32 Å and 2/3 at 7.22 Å", "energy_meV_per_magnetic_atom": -0.4}, {"order": "the ground state's order (spins opposed in all of the U–U pairs at 5.32 Å and none at 7.22 Å)", "energy_meV_per_magnetic_atom": -0.3}, {"order": "spins opposed in half of the U–U pairs at 5.32 Å and none at 7.22 Å", "energy_meV_per_magnetic_atom": -0.1}, {"order": "spins opposed in half of the U–U pairs at 5.32 Å and 2/3 at 7.22 Å", "energy_meV_per_magnetic_atom": -0.1}, {"order": "parallel spins", "energy_meV_per_magnetic_atom": 0}]}, "ground_state": {"method": "r²SCAN+U", "program": "dft", "energy_above_hull_meV_per_atom": 0}, "notes_on_the_results": {"notes": ["By their coarse meshes of k-points, the list's energies can be several meV off.", "The lowest orders that were compared lie within 1 meV per magnetic atom of each other, so in this method the crystal would order only below about 10 K, if at all, unless other pairs of spins couple more strongly.", "The magnetic order is undecided, since the lowest states are too close to rank with confidence. One of them has a net moment of 2.0 μB per formula unit, and the values are for another. Spins are opposed in all of the U–U pairs at 5.32 Å and in none at 7.22 Å. The spins form alternating (001) layers, 5.3 Å apart.", "This is the lowest state found from seven collinear starts. The list's distances and energies, per U, are from rougher runs with fewer k-points, on the structure relaxed from parallel spins. With the full k-points, and relaxed only where that promised a gain, this state lies 0.3 meV per U below parallel spins. Relaxing this order promised next to no gain, so its structure is the one to which the parallel start relaxed. The order that is lowest in the list has no final run to set against this one, so the pattern of the opposed spins is in doubt. The gap depends on the order: in r²SCAN+U and on the same k-points, another state, with a net moment of 2.0 μB per formula unit, has a gap that is 0.11 eV narrower. The list leaves out further states, from −0.1 up.", "The electrons with a U may settle in several states, and this is the lowest that a search found in this cell."]}}